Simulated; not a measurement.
{"formula": "HfTe2", "space_group": "P-3m1", "property": "relaxed structure and ground state", "method": {"name": "BEEF-vdW", "program": "VASP 6.6.1", "in_general": "The crystal is relaxed with density functional theory in VASP, a plane-wave PAW code, using BEEF-vdW, a nonlocal van der Waals functional that was trained on molecules, solids and surfaces, with spin. DFT starts from a learned potential's guess (PET-MAD or PET-OMat) where that lies near the starting structure, and from the starting structure too where the guess goes far. A few collinear magnetic orders are tried wherever a moment survives, and the relaxation keeps the starting symmetry unless such an order lowers it. All this is at 0 K, for perfectly ordered crystals, without zero-point energy, spin–orbit coupling or a Hubbard U. VASP gives the energies, forces and stresses, and our own optimiser moves the atoms and the cell, with the stress corrected for the finite cutoff."}, "structure": {"cell": {"a": 3.996, "c": 7.027}, "sites": [["Hf", "1a", 0, 0, 0], ["Te", "2d", "1/3", "2/3", 0.252]], "relaxed_in": "BEEF-vdW", "starting_structure": "a calculated one from the Materials Project", "before_relaxation": {"space_group": "P-3m1", "cell": {"a": 3.992, "c": 7.032}, "sites": [["Hf", "1a", 0, 0, 0], ["Te", "2d", "1/3", "2/3", 0.2473]]}}, "values": {"volume_Å3_per_atom": 32.39, "density_g_per_cm3": 7.41, "formation_energy_eV_per_atom": -0.795, "band_gap_eV": 0.0, "magnetic_order": "none"}, "notes_on_the_results": {"notes": ["Relaxed HfTe₂: space group P-3m1, 3 atoms in the primitive cell, 32.39 Å³ per atom, 7.41 g/cm³", "Neighbours: Hf has 6 Te at 2.91 Å [HfTe₆ octahedron, angles 87 to 93°]. Te has 3 Hf at 2.91 Å. The shortest Hf–Hf distance is 4.00 Å.", "The strongest bonds, judged by their lengths, form layers, and the shortest contact between those is Te–Te at 4.18 Å.", "Formation energy: −0.795 eV per atom, from hcp Hf (space group P6_3/mmc) and trigonal Te (space group P3_121).", "Magnetism: no moments. No lower state came from starting with parallel spins.", "Band gap (BEEF-vdW): none, as the valence and conduction bands overlap, by at least 0.37 eV. The density of states at the Fermi level, averaged over about 0.1 eV, is 0.21 per eV per atom."]}, "run_times": {"this_calculation": ["VASP, BEEF-vdW single point, 3 runs (3 atoms, light settings): from 30 s (288 k-points) to 42 s (288 k-points, spin-polarised) on 16 vCPUs (AMD EPYC), summing to 1.7 min.", "The learned potential PET-OMat, finite-difference Hessian to precondition DFT's relaxation, 2 runs (3 atoms): 8 to 10 s each on 4 vCPUs (AMD EPYC).", "VASP, BEEF-vdW relaxation, 2 runs (3 atoms): 2.2 min (243 k-points, 5 steps) and 3.2 min (1,352 k-points, 4 steps) on 16 vCPUs (Intel Xeon).", "VASP, BEEF-vdW single point with band energies (3 atoms, 576 k-points, bands at 626 k-points): 1.9 min on 16 vCPUs (AMD EPYC).", "Together these used 2.4 vCPU-hours."]}}